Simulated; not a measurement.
{"formula": "CsLiCoI4", "space_group": "P2_1/m", "property": "relaxed structure and formation energy", "method": {"name": "r²SCAN+U+rVV10 (U = 2.3 eV on Co)", "program": "our DFT code", "known_error": "On oxides and halides with a U in our tests, it missed measured formation enthalpies by 0.03 eV per atom and volumes by 2% on average. Its competing phases and elements may have used any of our builds. Put on one zero, their energies agreed within 0.13 meV per atom in nine of ten, but about one magnetic run in fifty ended in another state."}, "notes": ["A learned potential took the relaxation's first steps, and DFT finished it. No distortion of lower symmetry was looked for, except any that an order of spins or orbitals brings, so the crystal may be unstable against one.", "The values with spin–orbit coupling rest on a further run, with no atom moved and the spins started along c. All the others leave it out. In our tests on six compounds, our DFT code and VASP differed by 0.01 eV per atom on average in the coupling's effect on the formation energy.", "The hull is built from a list of measured and predicted phases of these elements, in the same method. Most of those were relaxed by a learned potential and then loosely by DFT, which in a few left the potential's cell as it was.", "The energies of the metals with a U, and of O₂, F₂ and Cl₂, each have a shift that is fitted to measured formation enthalpies.", "A label such as I1 counts that element's sites, in the structure's order.", "The formation energy is relative to bcc Cs, bcc Li, Co's fitted energy and solid I₂.", "Our list of phases has no other structure of this formula, so none was compared.", "Its gap is called direct or indirect in the zone of the magnetic cell, which is twice as large as the crystal's primitive cell and folds its bands.", "In our tests on five chlorides and bromides, the gap in r²SCAN with a U was up to 1.5 eV too narrow.", "r²SCAN+U+rVV10 can choose the wrong magnetic order, or give one to a crystal that really has none."], "caution": "Some of these results are doubtful; see the notes after them.", "structure": {"cell": {"a": 6.572, "b": 8.099, "c": 10.621, "beta": 109.05}, "sites": [["Cs", "2e", 0.1889, 0.25, 0.394], ["Li", "2e", 0.3862, 0.25, 0.9972], ["Co", "2e", 0.6686, 0.25, 0.797], ["I", "2e", 0.7918, 0.25, 0.5893], ["I", "2e", 0.9824, 0.25, 1.0191], ["I", "4f", 0.4119, 0.0001, 0.7912]], "relaxed_in": "r²SCAN+U+rVV10 (U = 2.3 eV on Co)", "before_relaxation": {"source": "a calculated one from the Alexandria database", "space_group": "P2_1/m", "cell": {"a": 6.679, "b": 8.23, "c": 10.969, "beta": 107.53}, "sites": [["Cs", "2e", 0.1735, 0.25, 0.3716], ["Li", "2e", 0.3885, 0.25, 0.9885], ["Co", "2e", 0.6637, 0.25, 0.7923], ["I", "2e", 0.7681, 0.25, 0.5852], ["I", "2e", 0.9755, 0.25, 0.9957], ["I", "4f", 0.4287, 0.0011, 0.8001]]}}, "values": {"formation_energy_eV_per_atom": -1.02, "energy_above_hull_meV_per_atom": 23, "band_gap_eV": 1.92, "gap_is_direct": false, "least_direct_gap_eV": 1.93, "density_g_per_cm3": 4.39, "volume_Å3_per_atom": 38.17, "magnetic_order": "antiferromagnetic", "kind_of_order_is_decided_in_this_method": true, "net_moment_μB_per_formula_unit": 0.0, "formation_energy_with_spin_orbit_eV_per_atom": -1.006, "band_gap_with_spin_orbit_eV": 1.85, "dimensions_of_bonding": 3, "is_polar": false, "nearest_neighbours_Å": {"Co–I": 2.58, "Li–I": 2.74, "Cs–I": 3.76}, "neighbours": {"Cs": "11 I at 3.76 to 4.47 Å and 1 Co at 4.41 Å", "Li": "5 I (1 at 2.74, 2 at 2.99 and 2 at 3.03 Å) [LiI₅ square pyramid]", "Co": "4 I (1 at 2.58, 1 at 2.59 and 2 at 2.62 Å) [CoI₄ tetrahedron, angles 101 to 114°]", "I1": "1 Co at 2.59 Å and 4 Cs (2 at 3.83 and 2 at 4.05 Å)", "I2": "1 Co at 2.58 Å, 1 Li at 2.74 Å and 1 Cs at 3.76 Å", "I3": "1 Co at 2.62 Å, 2 Li at 2.99 and 3.03 Å and 3 Cs (1 at 4.27, 1 at 4.30 and 1 at 4.47 Å)"}, "shortest_distances_of_other_pairs_Å": {"Li–Co": 3.25}, "lowest_mixture_of_other_formulas": [{"formula": "Cs2CoI4", "space_group": "P2_1/m", "share_of_atoms": 0.5, "formation_energy_eV_per_atom": -1.188, "structure_is_by_analogy": true}, {"formula": "LiI", "space_group": "Fm-3m", "share_of_atoms": 0.286, "formation_energy_eV_per_atom": -1.365, "structure_is_from": "the Materials Project"}, {"formula": "CoI2", "space_group": "P-3m1", "share_of_atoms": 0.214, "formation_energy_eV_per_atom": -0.276, "structure_is_from": "the Materials Project"}], "energy_above_that_mixture_meV_per_atom": 23}, "notes_on_the_results": {"notes": ["Through its 5 I, Li shares edges with 2 Li and 1 Co, and corners with 3 Co. Through its 4 I, Co shares an edge with 1 Li, and corners with 3 Li. That count leaves out Cs.", "Occupations of the d shells' natural orbitals, out of 1 for each spin, with U = 2.3 eV on Co: Co, majority 1.00 × 5 and minority 0.99 × 2, 0.14 × 2, 0.13.", "The electrons with a U may settle in several states, and this is the lowest that a search found in this cell."]}, "run_times": {"relaxation_and_ground_state": ["The learned potential PET-OMat, first guess at the structure, which DFT may not use (14 atoms): 4 s on 4 vCPUs (AMD EPYC).", "Our DFT code, r²SCAN+U+rVV10 single point, 13 runs (spin-polarised): from 6 s (14 atoms, 24 k-points) to 25 s (28 atoms, 9 k-points, light settings) on 16 vCPUs, summing to 3.6 min.", "Our DFT code, r²SCAN+U+rVV10 single point, 8 runs (14 atoms, light settings): from 22 s (12 k-points) to 36 s (18 k-points, spin-polarised) on 4 vCPUs (Intel Xeon), summing to 3.6 min.", "Our DFT code, r²SCAN+U+rVV10 search for the lowest filling of the orbitals (14 atoms, 6 k-points, spin-polarised, light settings): 5.3 min on 4 vCPUs (Intel Xeon).", "Our DFT code, r²SCAN+U+rVV10 search for the lowest filling of the orbitals (28 atoms, 3 k-points, spin-polarised, light settings): 35 s on 16 vCPUs (Intel Xeon).", "Our DFT code, r²SCAN+U+rVV10 relaxation, 5 runs (spin-polarised): from 25 s (14 atoms, 72 k-points, 2 steps) to 1.7 min (14 atoms, 80 k-points, 2 steps) on 16 vCPUs (Intel Xeon), summing to 5.2 min.", "Our DFT code, r²SCAN+U+rVV10 single point with band energies, 3 runs (28 atoms, spin-polarised): from 44 s (9 k-points, bands at 12 k-points) to 3.0 min (40 k-points, bands at 77 k-points) on 16 vCPUs (Intel Xeon), summing to 6.1 min.", "Our DFT code, r²SCAN+U+rVV10+SOC single point with band energies (28 atoms, 9 k-points, bands at 12 k-points): 2.4 min on 16 vCPUs (Intel Xeon).", "Together these used 5.4 vCPU-hours."]}}